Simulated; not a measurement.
{"formula": "TiTaVIr", "space_group": "F-43m", "property": "optical response and colour of a metal", "method": {"name": "r²SCAN", "program": "dft", "known_error": "In our tests on 21 metals, its reflectance near 633 nm missed the measured one by 4 percentage points in the median, but by 19 to 28 in copper, TiN and AuAl₂, and in an earlier test by 38 in VN."}, "notes": ["The spectrum is that of independent particles, without local fields or spin–orbit coupling. The free electrons' damping isn't calculated, but taken as 0.1 eV. The transitions between bands are smeared by 0.1 eV, and their lifetimes, which would smooth peaks and dips, are left out.", "A reflectance is a flat surface's at normal incidence, and the colour is that of its mirror reflection in daylight. They and ε are means over polarisations. The film is free-standing and has that mean ε, and the sunlight is AM1.5G. The sphere is far smaller than the wavelength, and a value for a range is a mean over photon energy.", "These are the figures of the magnetic order that is given, and can change much with that order. The plasma energy and colour can be far off if the moments are false.", "The lowest plasmon is taken as the first energy at which ε₁ rises through zero with an ε₂ under 2, or under 5 if that zero is sharp. The strongest peak of energy loss can lie far higher. Over 8 eV ε₁ often grazes zero, so the plasmon can be many eV wide, and another zero could have counted. Its energy hasn't been tested against measurement.", "The remaining notes are on the crystal's structure and ground state.", "r²SCAN can give a metal moments that are too large, or that the real one lacks, and can choose the wrong order."], "structure": {"cell": {"a": 6.256}, "sites": [["Ti", "4a", 0, 0, 0], ["Ta", "4b", 0.5, 0.5, 0.5], ["V", "4c", 0.25, 0.25, 0.25], ["Ir", "4d", 0.75, 0.75, 0.75]], "relaxed_in": "r²SCAN", "starting_structure": "a calculated one from the Alexandria database"}, "values": {"unscreened_plasma_energy_of_free_electrons_eV": 4.22, "lowest_plasmon_eV": 14.66, "interband_onset_eV": null, "reflectance_percent": {"450 nm": 59, "550 nm": 61, "633 nm": 60, "650 nm": 60}, "permittivity_at_633_nm": {"ε1": 4.0, "ε2": 33}, "interband_ε2": {"0.5 eV": 47, "0.75 eV": 46, "1 eV": 37, "1.25 eV": 30, "1.5 eV": 33, "2 eV": 32, "3 eV": 20, "5 eV": 14}, "colour_CIELAB": {"L*": 82, "a*": -1, "b*": 1, "C*": 1}, "sunlight_absorbed_by_an_opaque_piece_percent": 40, "daylight_through_a_10_nm_film_percent": 14, "absorption_of_a_small_sphere_in_water_um2_per_um3": {"400 to 700 nm": 9.9, "700 to 1350 nm": 3.6}, "mean_interband_ε2_from_800_to_2500_nm": 38}, "ground_state": {"method": "r²SCAN", "program": "dft", "energy_above_hull_meV_per_atom": 55, "magnetic_order": "ferromagnetic"}, "notes_on_the_results": {"notes": ["The mean ε₁ first rises through zero at 0.71 eV, but with an ε₂ of 51 that is too damped to count as a plasmon. The lowest zero that is sharp, or has little loss, is the plasmon at 14.66 eV.", "The mean ε₂ of the transitions between bands is already over 1 at 0.3 eV, the lowest energy that is looked at, so no onset is given. A clear window, in which it stays under 1 just above the plasmon, is looked for only where the plasmon lies under 5 eV.", "The absorption of a small sphere of it in water has no strong, clear peak between 0.5 and 5 eV, but rises to 37 μm² per μm³ by 5 eV. The sphere's plasmon needs ε₁ near −3.5 and a small ε₂."]}, "run_times": {"this_property": ["r²SCAN single point with independent-particle optics (4 atoms, 15×15×15 k-mesh, 69 bands, k·p interpolation between the k-points, spin-polarised): 82 s on 4 vCPUs (AMD EPYC)."]}}